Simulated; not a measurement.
{"formula": "Ag3Ni2F7", "space_group": "I4/mmm", "property": "altermagnetism and spin splitting", "method": {"name": "r²SCAN+U (U = 2.4 eV on Ni)", "program": "dft", "known_error": "Its classing of a given order agreed with a second analysis for all 137 antiferromagnets in our tests, so it is as sure as the calculated order and structure."}, "notes": ["The remaining notes are on the crystal's structure and ground state.", "In our tests on five chlorides and bromides, the gap in r²SCAN with a U was up to 1.5 eV too narrow. We have tested no fluoride, whose gap may be several eV too narrow.", "r²SCAN+U can choose the wrong magnetic order, or give one to a crystal that really has none."], "structure": {"cell": {"a": 3.945, "c": 19.953}, "sites": [["Ag", "2a", 0, 0, 0], ["Ag", "4e", 0, 0, 0.1868], ["Ni", "4e", 0, 0, 0.4003], ["F", "2b", 0, 0, 0.5], ["F", "4e", 0, 0, 0.3011], ["F", "8g", 0, 0.5, 0.0971]], "relaxed_in": "r²SCAN+U (U = 2.4 eV on Ni)", "starting_structure": "a calculated one from the Alexandria database"}, "values": {"is_altermagnet": false, "largest_spin_moment_within_a_sphere_μB": 1.72}, "ground_state": {"method": "r²SCAN+U", "program": "dft", "energy_above_hull_meV_per_atom": 33, "magnetic_order": "antiferromagnetic"}, "notes_on_the_results": {"notes": ["In the calculated order, spins are opposed in all of the Ni–Ni pairs at 3.94 Å and in all at 3.98 Å. The real crystal's pattern can be another.", "It isn't an altermagnet, since a translation takes one spin's atoms to the other's, which makes the two spins' bands the same at every k-point. None of the orders that were searched is one."]}}